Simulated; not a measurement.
{"formula": "AgIO3", "space_group": "Pbca", "property": "relaxed structure and ground state", "method": {"name": "AM05", "program": "VASP 6.6.1", "in_general": "The crystal is relaxed with density functional theory in VASP, a plane-wave PAW code, using AM05, a GGA functional, with spin. DFT starts from a learned potential's guess (PET-MAD or PET-OMat) where that lies near the starting structure, and from the starting structure too where the guess goes far. A few collinear magnetic orders are tried wherever a moment survives, and the relaxation keeps the starting symmetry unless such an order lowers it. All this is at 0 K, for perfectly ordered crystals, without zero-point energy, spin–orbit coupling, a Hubbard U or long-range dispersion forces. VASP gives the energies, forces and stresses, and our own optimiser moves the atoms and the cell, with the stress corrected for the finite cutoff."}, "structure": {"cell": {"a": 5.608, "b": 7.464, "c": 14.926}, "sites": [["Ag", "8c", 0.2284, 0.1471, 0.2101], ["I", "8c", 0.2095, 0.6005, 0.918], ["O", "8c", 0.0178, 0.6998, 0.4142], ["O", "8c", 0.023, 0.5725, 0.0891], ["O", "8c", 0.1937, 0.1014, 0.8005]], "relaxed_in": "AM05", "starting_structure": "a calculated one from the Materials Project", "before_relaxation": {"space_group": "Pca2_1", "cell": {"a": 15.531, "b": 7.364, "c": 5.798}, "sites": [["Ag", "4a", 0.2039, 0.096, 0], ["Ag", "4a", 0.2084, 0.6339, 0.0308], ["I", "4a", 0.0837, 0.8596, 0.5249], ["I", "4a", 0.0894, 0.3648, 0.4359], ["O", "4a", 0.0824, 0.1827, 0.216], ["O", "4a", 0.0825, 0.5629, 0.2411], ["O", "4a", 0.0895, 0.0592, 0.7165], ["O", "4a", 0.0985, 0.6749, 0.7354], ["O", "4a", 0.1958, 0.867, 0.4099], ["O", "4a", 0.2065, 0.3626, 0.4809]]}}, "values": {"volume_Å3_per_atom": 15.62, "density_g_per_cm3": 6.01, "band_gap_eV": 2.27, "least_direct_gap_eV": 2.27, "magnetic_order": "none"}, "notes_on_the_results": {"notes": ["Relaxed AgIO₃: space group Pbca, 40 atoms in the primitive cell, 15.62 Å³ per atom, 6.01 g/cm³", "The crystal began in space group Pca2_1 with 40 atoms in the primitive cell, and ended within 0.03 Å of this higher symmetry.", "Neighbours: Ag has 4 O (1 at 2.32, 1 at 2.34 and 2 at 2.35 Å) and 2 Ag at 3.05 Å [AgO₄, with angles of 77 to 134°]. I has 3 O at 1.84 Å [IO₃ trigonal pyramid]. O1 has 1 I at 1.84 Å and 1 Ag at 2.35 Å (I–O–Ag 120°). O2 has 1 I at 1.84 Å and 1 Ag at 2.35 Å (I–O–Ag 129°). O3 has 1 I at 1.84 Å and 2 Ag at 2.32 and 2.34 Å.", "The strongest bonds, judged by their lengths, form layers, and the shortest contact between those is I–O at 2.77 Å.", "DFT ends in this structure both from the starting structure and from a learned potential's guess.", "Elemental O couldn't be calculated in AM05, so there is no formation energy.", "Magnetism: no moments survive from a start with parallel spins.", "Band gap (AM05): 2.27 eV, direct, at Γ."]}, "run_times": {"this_calculation": ["The learned potential PET-MAD, first guess at the structure, which DFT may not use (40 atoms): 17 s on 4 vCPUs (AMD EPYC).", "VASP, AM05 single point, 2 runs (40 atoms, 8 k-points, spin-polarised, light settings): 50 to 58 min each on 32 vCPUs.", "The learned potential PET-OMat, finite-difference Hessian to precondition DFT's relaxation, 4 runs (40 atoms): 14 to 17 s each on 4 vCPUs (AMD EPYC), summing to 64 s.", "VASP, AM05 relaxation, 4 runs (40 atoms): from 6.4 min (8 k-points, 3 steps) to 61 min (9 k-points, 15 steps) on 32 vCPUs, summing to 1.9 h.", "VASP, AM05 single point with band energies (40 atoms, 18 k-points, bands at 40 k-points): 13 min on 32 vCPUs (AMD EPYC).", "Together these used 127 vCPU-hours."]}}